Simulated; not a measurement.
{"material": "amorphous SiO₂/largely crystalline HfO₂ with an oxide layer of 50% Ba and 50% Dy", "family": "dipole layers between amorphous silica and largely crystalline hafnia", "design": {"dopant": "Dy", "codopant": "Ba", "share": 50}, "added_cations_1e14_per_cm2": {"Ba": 3.63, "Dy": 3.63}, "method": "Learned potentials made this structure. NEP89 quenched the two films, and PET-MAD relaxed them, and then, with every mass set to 25 u, melted the middle of the stack at 5000 K, held it at 3200 K for 4.5 ps, cooled it to 1400 K in 9 ps and then to 100 K, and relaxed it. r²SCAN in our DFT code at 500 eV (PAW, Γ point, dipole correction) then relaxed it for up to 12 steps, towards 0.12 eV/Å. Atoms tagged 0 stayed where the potentials put them, and those tagged 2 moved as one body. The undoped stacks' and crystalline oxides' values were calculated beforehand in our DFT code, with the same PAW files. A threshold shift is the vacuum step of a blank, which is the same stack with a layer of HfO₂, less this stack's. The learned potential is poor for open 4f shells, so it melted Y in place of Dy, and only the DFT relaxation tells the two apart. There Dy is trivalent, with its 4f electrons held in the core, so their levels are left out of the gap.", "check_against_measurements": "This method missed its check: for six elements, differences between mean shifts were 0.32 V off, where 0.25 was allowed and predicting no change gives 0.44. That supports a large change's direction, and not its size. The other quantities are unchecked. No measured shift was compared for Ba. Measured with Dy alone, in other stacks: about −0.25 V from a 1 nm cap, of which an unknown share reached the interface (Van Elshocht et al., Journal of Vacuum Science and Technology B 27, 209, 2009).", "limits": "There is no silicon channel, gate metal or fixed charge, and the layer was put at the interface by hand. The potentials have no explicit long-range electrostatics. PET-MAD's energies favour large dipoles more than r²SCAN's do, so it probably exaggerates differences between layers. The slab's free faces can set its gap. The melt's height is fixed by an assumed volume for each oxide, which the added thickness mostly repeats.", "note": "This is one small glass. Its step scatters from glass to glass by 0.6 to 1.2 V, depending on the layer, so only the mean of many is a prediction. A state's shares are as our DFT code divides it among the atoms, and another division would give other shares.", "caution": "Some of these results are doubtful; see the notes after them.", "zero_of_the_shifts": "The blank only adds HfO₂ to HfO₂, which should shift nothing, yet its vacuum step lies 0.26 ± 0.05 V from that of the stack with no layer, for an unknown cause. So the zero of these shifts is unsure by about that much, and those from the blank were mostly more negative than the measured ones.", "threshold_shift_of_all_cells_V": {"mean": -0.98, "standard_error": 0.08, "cells": 128, "mean_from_the_stack_with_no_layer": -0.715}, "r2SCAN": {"vacuum_step_hafnia_less_silica_eV": -1.81, "slab_gap_eV": 3.999, "highest_filled_state_shares": {"Si": 0.04, "O": 0.93, "Hf": 0.0, "Dy": 0.0, "Ba": 0.02}, "lowest_empty_state_shares": {"Si": 0.0, "O": 0.42, "Hf": 0.57, "Dy": 0.0, "Ba": 0.01}, "threshold_shift_V": 0.026, "largest_force_left_eV_per_angstrom": 0.084, "dopants": {"Ba": {"effective_coordination_number": 4.21, "oxygen_bond_angstrom": 2.621, "share_of_its_oxygens_on_Si": 0.47, "share_of_its_oxygens_on_Hf": 0.53}, "Dy": {"effective_coordination_number": 5.09, "oxygen_bond_angstrom": 2.256, "share_of_its_oxygens_on_Si": 0.71, "share_of_its_oxygens_on_Hf": 0.35}}, "Si_O_Si_bridges": 42, "oxygens_on_one_Si": 13, "O_O_bonds": 0}, "structure_from_the_learned_potentials": {"cell_angstrom": [10.5, 10.5, 30.0], "elements": "Si Si Si O O Si O Si O O O O O Si O Si O Si O O O Si O O Si O O O O O Si Si Si O Si Si O Si O O O O Si O Si O O O O O Si Si O O O Si Si O O O Si O O Si O O O O O O O O O O Hf O Hf Hf Hf O O Hf O O O O O O Hf Hf O Hf Hf O O Hf Hf O O Hf Hf Hf O O O Hf O Hf O Hf Hf O O O O O Hf O O Hf O O O O O O O O O O Hf O O O O O Hf O O Hf O O O Hf Dy O Ba Ba O O O O O O Ba Dy Dy Dy O Ba O O", "tags": "011111111000010101011101111100100011001111100111110000000001000010010111211122221121122112212122121221212111221211121122111121211211222121222221111111111111111111", "positions_angstrom": [[6.223, 4.49, 6.757], [5.955, 4.181, 9.816], [8.348, 2.601, 10.815], [2.455, 2.4, 11.513], [7.43, 7.755, 11.089], [0.593, 5.859, 10.748], [1.027, 4.937, 9.485], [8.921, 7.354, 11.674], [1.428, 7.203, 10.74], [4.187, 0.811, 6.106], [7.568, 8.087, 6.208], [6.368, 3.982, 8.285], [7.666, 4.291, 6.009], [3.874, 8.009, 11.844], [9.73, 7.758, 7.689], [4.097, 0.387, 14.372], [4.166, 2.169, 8.3], [6.251, 9.873, 12.598], [9.373, 4.705, 7.943], [8.636, 2.34, 12.369], [2.906, 0.417, 13.251], [1.787, 1.091, 12.302], [4.89, 8.663, 6.561], [0.64, 1.649, 13.285], [9.827, 3.814, 16.555], [6.399, 5.651, 10.176], [1.888, 4.031, 14.5], [6.76, 10.308, 11.088], [3.679, 10.112, 8.4], [10.27, 10.38, 7.417], [7.415, 0.049, 9.599], [9.988, 9.17, 8.43], [6.169, 7.696, 7.017], [6.127, 0.39, 8.582], [6.244, 7.234, 10.117], [4.091, 2.59, 11.306], [9.416, 6.224, 5.659], [9.2, 7.764, 6.154], [9.596, 3.467, 10.275], [0.927, 4.988, 12.087], [3.366, 6.879, 12.884], [7.567, 9.436, 13.381], [1.165, 8.877, 10.746], [8.571, 9.499, 9.108], [10.389, 3.931, 8.956], [5.061, 8.807, 12.618], [8.355, 1.343, 9.819], [6.861, 3.223, 10.745], [2.746, 9.043, 11.314], [3.984, 9.523, 15.218], [9.216, 4.729, 6.313], [3.746, 9.859, 6.78], [6.428, 7.874, 8.64], [5.076, 3.48, 6.151], [2.205, 9.547, 6.239], [0.645, 10.102, 6.083], [0.906, 2.618, 6.414], [0.977, 9.071, 9.051], [0.717, 1.18, 5.611], [4.415, 3.85, 10.281], [3.995, 2.358, 6.68], [5.842, 6.102, 6.718], [2.51, 2.918, 6.288], [4.596, 0.791, 9.063], [4.519, 1.162, 10.635], [0.59, 2.769, 8.034], [10.373, 3.712, 5.737], [0.921, 0.062, 11.369], [10.183, 8.895, 5.388], [4.706, 7.468, 10.547], [4.013, 1.635, 15.413], [5.537, 0.577, 13.511], [9.736, 4.638, 22.79], [9.64, 0.94, 18.767], [0.98, 5.088, 19.118], [2.737, 6.176, 18.839], [0.987, 0.502, 23.083], [6.236, 8.411, 24.18], [2.732, 3.164, 24.182], [6.236, 9.885, 22.79], [7.727, 8.369, 20.124], [9.609, 1.995, 20.485], [6.236, 1.912, 22.597], [8.132, 9.798, 16.995], [4.796, 3.029, 19.947], [4.484, 1.868, 24.555], [0.986, 1.873, 24.555], [4.42, 5.934, 20.938], [8.157, 9.995, 18.976], [9.736, 3.166, 24.182], [2.737, 9.888, 22.796], [9.819, 7.529, 20.468], [6.233, 3.163, 24.181], [0.656, 4.61, 17.161], [0.986, 7.121, 24.555], [9.739, 8.415, 24.184], [6.164, 7.087, 20.496], [2.736, 1.915, 22.596], [6.463, 0.626, 18.858], [4.486, 0.501, 23.081], [4.484, 5.749, 23.075], [1.093, 10.078, 18.997], [6.239, 7.161, 22.593], [4.455, 0.71, 20.988], [7.982, 1.868, 24.553], [9.671, 0.392, 16.214], [4.727, 8.341, 20.012], [2.918, 1.972, 20.422], [7.987, 7.118, 24.548], [0.985, 5.754, 23.079], [6.209, 1.708, 20.475], [0.982, 4.315, 24.608], [9.899, 8.886, 18.96], [10.112, 3.777, 19.856], [2.4, 3.771, 19.71], [4.484, 4.309, 24.603], [4.25, 4.743, 19.014], [0.957, 6.144, 20.889], [9.742, 1.917, 22.598], [2.737, 8.413, 24.182], [0.982, 1.033, 20.818], [1.1, 8.683, 20.73], [10.1, 9.504, 14.776], [6.261, 5.614, 18.978], [7.984, 4.31, 24.604], [7.722, 3.085, 20.303], [9.738, 9.887, 22.795], [2.506, 8.742, 18.625], [8.047, 5.972, 20.991], [6.235, 4.635, 22.79], [2.826, 7.593, 20.325], [9.668, 6.191, 18.928], [4.487, 7.116, 24.548], [2.735, 7.164, 22.595], [9.746, 7.167, 22.596], [2.588, 1.099, 18.706], [7.985, 5.75, 23.077], [4.585, 3.179, 12.718], [2.733, 4.637, 22.793], [7.986, 0.499, 23.082], [4.488, 9.558, 24.607], [7.984, 9.559, 24.607], [0.988, 9.563, 24.612], [8.186, 4.756, 19.294], [9.428, 0.109, 12.99], [9.513, 6.219, 10.652], [1.806, 8.328, 15.494], [8.084, 7.688, 15.194], [9.259, 4.421, 15.158], [8.066, 0.61, 20.949], [8.522, 3.857, 17.527], [8.876, 6.746, 13.142], [9.994, 8.656, 11.518], [0.057, 2.353, 16.348], [6.675, 2.774, 14.521], [10.332, 3.654, 13.47], [2.392, 2.916, 16.286], [2.963, 4.786, 12.872], [3.943, 4.085, 17.231], [4.473, 10.076, 17.727], [0.954, 10.221, 16.972], [8.644, 1.29, 14.778]]}, "structure_after_r2SCAN": {"cell_angstrom": [10.5, 10.5, 30.0], "elements": "Si Si Si O O Si O Si O O O O O Si O Si O Si O O O Si O O Si O O O O O Si Si Si O Si Si O Si O O O O Si O Si O O O O O Si Si O O O Si Si O O O Si O O Si O O O O O O O O O O Hf O Hf Hf Hf O O Hf O O O O O O Hf Hf O Hf Hf O O Hf Hf O O Hf Hf Hf O O O Hf O Hf O Hf Hf O O O O O Hf O O Hf O O O O O O O O O O Hf O O O O O Hf O O Hf O O O Hf Dy O Ba Ba O O O O O O Ba Dy Dy Dy O Ba O O", "tags": "011111111000010101011101111100100011001111100111110000000001000010010111211122221121122112212122121221212111221211121122111121211211222121222221111111111111111111", "positions_angstrom": [[6.223, 4.49, 6.757], [6.029, 4.207, 9.824], [8.392, 2.571, 10.715], [2.526, 2.402, 11.491], [7.485, 7.844, 11.059], [0.612, 5.862, 10.765], [1.019, 4.964, 9.473], [8.977, 7.461, 11.647], [1.478, 7.2, 10.815], [4.187, 0.811, 6.106], [7.568, 8.087, 6.208], [6.368, 3.982, 8.285], [7.666, 4.291, 6.009], [3.999, 8.111, 11.852], [9.73, 7.758, 7.689], [4.339, 0.583, 14.332], [4.166, 2.169, 8.3], [6.412, 10.018, 12.56], [9.373, 4.705, 7.943], [8.756, 2.185, 12.216], [3.121, 0.436, 13.248], [1.957, 1.083, 12.318], [4.89, 8.663, 6.561], [0.851, 1.571, 13.372], [10.147, 4.299, 16.441], [6.553, 5.654, 10.187], [2.124, 4.096, 14.412], [6.955, 10.465, 11.076], [3.679, 10.112, 8.4], [10.27, 10.38, 7.417], [7.462, 0.116, 9.528], [9.988, 9.17, 8.43], [6.169, 7.696, 7.017], [6.127, 0.39, 8.582], [6.322, 7.232, 10.121], [4.144, 2.652, 11.272], [9.416, 6.224, 5.659], [9.2, 7.764, 6.154], [9.608, 3.518, 10.278], [0.963, 4.966, 12.084], [3.482, 7.077, 12.986], [7.697, 9.611, 13.406], [1.244, 8.883, 10.723], [8.571, 9.499, 9.108], [10.389, 3.931, 8.956], [5.192, 8.994, 12.512], [8.367, 1.453, 9.562], [6.91, 3.227, 10.771], [2.859, 9.057, 11.207], [4.354, 9.757, 15.235], [9.216, 4.729, 6.313], [3.746, 9.859, 6.78], [6.428, 7.874, 8.64], [5.076, 3.48, 6.151], [2.205, 9.547, 6.239], [0.645, 10.102, 6.083], [0.906, 2.618, 6.414], [0.977, 9.071, 9.051], [0.717, 1.18, 5.611], [4.472, 3.908, 10.244], [3.995, 2.358, 6.68], [5.842, 6.102, 6.718], [2.51, 2.918, 6.288], [4.596, 0.791, 9.063], [4.587, 1.207, 10.63], [0.59, 2.769, 8.034], [10.373, 3.712, 5.737], [1.063, 0.064, 11.398], [10.183, 8.895, 5.388], [4.799, 7.386, 10.632], [4.248, 1.865, 15.331], [5.722, 0.778, 13.412], [10.081, 5.248, 22.62], [9.987, 1.505, 18.618], [1.333, 5.642, 18.963], [3.075, 6.755, 18.638], [1.332, 1.112, 22.913], [6.581, 9.021, 24.01], [3.077, 3.774, 24.013], [6.581, 10.495, 22.621], [8.058, 8.942, 19.954], [9.951, 2.575, 20.32], [6.58, 2.522, 22.428], [8.397, 10.295, 16.885], [5.141, 3.609, 19.762], [4.829, 2.478, 24.386], [1.331, 2.483, 24.386], [4.755, 6.516, 20.77], [8.485, 10.582, 18.84], [10.08, 3.776, 24.013], [3.082, 10.498, 22.627], [10.162, 8.112, 20.291], [6.578, 3.773, 24.012], [0.995, 5.046, 17.055], [1.331, 7.731, 24.386], [10.084, 9.025, 24.014], [6.495, 7.654, 20.33], [3.081, 2.525, 22.427], [6.829, 1.255, 18.688], [4.83, 1.111, 22.912], [4.828, 6.359, 22.906], [1.426, 10.67, 18.831], [6.584, 7.771, 22.424], [4.8, 1.306, 20.814], [8.326, 2.478, 24.384], [9.963, 0.78, 16.046], [5.066, 8.916, 19.863], [3.268, 2.564, 20.252], [8.332, 7.728, 24.379], [1.33, 6.364, 22.91], [6.553, 2.312, 20.304], [1.327, 4.925, 24.439], [10.243, 9.467, 18.786], [10.463, 4.371, 19.748], [2.766, 4.39, 19.642], [4.829, 4.919, 24.434], [4.577, 5.302, 18.814], [1.31, 6.74, 20.716], [10.087, 2.527, 22.429], [3.081, 9.023, 24.012], [1.34, 1.616, 20.649], [1.435, 9.272, 20.57], [10.283, 9.733, 14.78], [6.598, 6.181, 18.812], [8.329, 4.92, 24.435], [8.078, 3.674, 20.168], [10.083, 10.497, 22.626], [2.844, 9.331, 18.482], [8.396, 6.571, 20.826], [6.58, 5.245, 22.62], [3.156, 8.159, 20.159], [10.028, 6.77, 18.748], [4.832, 7.726, 24.379], [3.079, 7.774, 22.426], [10.091, 7.777, 22.427], [2.907, 1.743, 18.496], [8.329, 6.36, 22.908], [4.629, 3.301, 12.662], [3.077, 5.247, 22.624], [8.33, 1.109, 22.913], [4.833, 10.168, 24.437], [8.329, 10.169, 24.438], [1.333, 10.173, 24.443], [8.535, 5.335, 19.157], [9.595, 0.167, 12.885], [9.548, 6.276, 10.678], [2.111, 8.666, 15.485], [8.393, 7.919, 15.251], [9.602, 4.882, 15.043], [8.406, 1.197, 20.794], [8.87, 4.39, 17.439], [8.914, 6.984, 13.146], [10.063, 8.739, 11.455], [0.312, 2.815, 16.171], [6.847, 3.0, 14.153], [10.55, 3.562, 13.606], [2.677, 3.151, 16.295], [3.041, 4.966, 12.772], [4.193, 4.531, 17.099], [4.851, 10.611, 17.621], [1.321, 10.801, 16.798], [8.986, 1.729, 14.638]]}, "notes_on_the_results": {"known_limit": "Where our DFT code holds a lanthanide's 4f shell in the core, it uses pslibrary's PAW files with an added f projector. That projector was set by agreement with VASP, so a repeat in VASP isn't wholly independent. "}, "run_times": ["melt and quench of 2 cells with the learned potential PET-MAD, 64 runs (162 atoms): 2,044 to 5,319 s each on 4 vCPUs (AMD EPYC, Intel Xeon).", "r²SCAN relaxation in our DFT code, 128 runs (162 atoms): 120 to 1,355 s each on 16 vCPUs (AMD EPYC, Intel Xeon).", "HSE06 single point in our DFT code, 4 runs (162 atoms): 487 to 841 s each on 16 vCPUs (AMD EPYC)."]}